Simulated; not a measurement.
{"formula": "C15H10ClNO4S", "space_group": "P-1", "property": "orbital make-up of the electronic states", "method": {"name": "r²SCAN+rVV10, with Löwdin's projections of the states", "program": "our DFT code", "known_error": "In our tests on 61 crystals, our DFT code and VASP agreed within 0.05 eV on a centre and 1 point on a share nine times in ten, but another choice of orbitals often changes a share by 10 to 60% of itself, and typically moves a centre by 0.1 eV, or by 0.3 for an early metal's d and 0.7 for a metal's p."}, "notes": ["Our DFT code projects the states on free atoms' orbitals, made orthogonal by Löwdin's method, and our own script averages over energy, so counts and shares are approximate.", "A shell's centre is the mean energy of the middle 80% of its filled states, over all its element's atoms, and its marks are the means around their 10% and 90% points. Its count includes its share of the bonds, so a formally empty shell has one too.", "What a shell has below the lowest energy that is counted, as in the 2s bands of N, O and F, is left out, so its count can be short.", "Energies are from the valence-band top, and states are counted down to −12 eV. A shell may have gaps between its marks, so its centre is a mean and needn't be a level. Weight in a distant band can pull a mark far out, and the centre too.", "The shares of the highest filled and the lowest empty state are means over any states that are degenerate with them. Those within 0.3 eV can differ, since a flatter band nearby can outweigh that state.", "The rest of the states lies in shells that aren't named, such as most elements' outer s, or in no orbital, as between the atoms."], "caution": "The crystal's structure or ground state is in some doubt; see the notes after the results.", "structure": {"cell": {"a": 4.588, "b": 11.802, "c": 12.535, "alpha": 79.53, "beta": 87.26, "gamma": 89.32}, "sites": [["C", "2i", -0.0294, 0.1831, 0.3586], ["C", "2i", 0.1115, 0.0891, 0.3156], ["C", "2i", 0.1131, 0.5915, 0.2852], ["C", "2i", 0.0927, 0.0783, 0.2063], ["C", "2i", 0.2333, 0.7451, 0.698], ["C", "2i", 0.1773, 0.6341, 0.1758], ["C", "2i", 0.2248, 0.9881, 0.1649], ["C", "2i", 0.2713, 0.0058, 0.3829], ["C", "2i", 0.2571, 0.497, 0.3407], ["C", "2i", 0.3613, 0.6516, 0.6511], ["C", "2i", 0.4618, 0.5158, 0.8254], ["C", "2i", 0.3838, 0.907, 0.2334], ["C", "2i", 0.4076, 0.9163, 0.342], ["C", "2i", 0.3943, 0.5808, 0.1215], ["C", "2i", 0.5316, 0.5585, 0.7157], ["H", "2i", 0.0837, 0.7398, 0.5243], ["H", "2i", 0.0628, 0.7087, 0.1343], ["H", "2i", 0.2141, 0.4676, 0.4269], ["H", "2i", 0.2862, 0.5539, 0.8678], ["H", "2i", 0.2074, 0.982, 0.0803], ["H", "2i", 0.2824, 0.0123, 0.4675], ["H", "2i", 0.5099, 0.7442, 0.8312], ["H", "2i", 0.4682, 0.1471, 0.6046], ["H", "2i", 0.5099, 0.1634, 0.798], ["H", "2i", 0.544, 0.3836, 0.9622], ["O", "2i", 0.0511, 0.1977, 0.4553], ["O", "2i", 0.2097, 0.8451, 0.9678], ["O", "2i", 0.1589, 0.2797, 0.0893], ["O", "2i", 0.323, 0.6478, 0.5536], ["N", "2i", 0.311, 0.7664, 0.7997], ["S", "2i", -0.0648, 0.1922, 0.1186], ["Cl", "2i", 0.1499, 0.339, 0.6459]], "relaxed_in": "r²SCAN+rVV10", "starting_structure": "a measured one from the Crystallography Open Database"}, "values": {"filled_shells": {"C 2p": {"electrons_per_atom": 2.7, "centre_eV": -5.0, "lower_mark_eV": -9.4, "upper_mark_eV": -1.2}, "H 1s": {"electrons_per_atom": 0.6, "centre_eV": -6.16, "lower_mark_eV": -9.9, "upper_mark_eV": -3.5}, "O 2p": {"electrons_per_atom": 4.7, "centre_eV": -4.28, "lower_mark_eV": -8.0, "upper_mark_eV": -1.5}, "N 2p": {"electrons_per_atom": 3.7, "centre_eV": -5.66, "lower_mark_eV": -9.7, "upper_mark_eV": -0.8}, "S 3p": {"electrons_per_atom": 1.4, "centre_eV": -7.66, "lower_mark_eV": -9.7, "upper_mark_eV": -4.6}, "Cl 3p": {"electrons_per_atom": 5.1, "centre_eV": -3.13, "lower_mark_eV": -6.4, "upper_mark_eV": -1.3}}, "shares_within_0.3_eV_of_the_valence_band_top_percent": {"C 2p": 53, "O 2p": 22, "N 2p": 20, "Cl 3p": 1, "S 3p": 1, "the rest": 3}, "shares_within_0.3_eV_of_the_conduction_band_bottom_percent": {"C 2p": 74, "O 2p": 21, "N 2p": 1, "the rest": 4}, "shares_of_the_highest_filled_state_percent": {"C 2p": 56, "O 2p": 20, "N 2p": 18, "Cl 3p": 2, "the rest": 3}, "shares_of_the_lowest_empty_state_percent": {"C 2p": 73, "O 2p": 21, "N 2p": 1, "the rest": 4}}, "ground_state": {"method": "r²SCAN+rVV10", "program": "our DFT code", "energy_above_hull_meV_per_atom": 291, "magnetic_order": "none"}, "notes_on_the_results": {"notes": ["The remaining notes are on the crystal's structure and ground state.", "The crystal's relaxation moved far from the starting structure.", "Its volume ends 7% smaller than in the measured structure from which it began. The calculation leaves out thermal and zero-point expansion.", "In our tests on crystals of molecules, so narrow a gap in r²SCAN+rVV10 was typically 25 to 40% narrower than HSE06's, which may itself be too narrow."]}, "run_times": {"this_property": ["Our DFT code, r²SCAN+rVV10 single point with density of states (64 atoms, 54 k-points, 300-point k-mesh for the density of states): 2.7 min on 16 vCPUs (AMD EPYC)."]}}